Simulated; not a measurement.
{"formula": "BaPd5Si2", "space_group": "Immm", "property": "optical response and colour of a metal", "method": {"name": "r²SCAN", "program": "dft", "known_error": "In our tests on 21 metals, its reflectance near 633 nm missed the measured one by 4 percentage points in the median, but by 19 to 28 in copper, TiN and AuAl₂, and in an earlier test by 38 in VN."}, "notes": ["The spectrum is that of independent particles, without local fields or spin–orbit coupling. The free electrons' damping isn't calculated, but taken as 0.1 eV. The transitions between bands are smeared by 0.1 eV, and their lifetimes, which would smooth peaks and dips, are left out.", "A reflectance is a flat surface's at normal incidence, and the colour is that of its mirror reflection in daylight. They and ε are means over polarisations. The film is free-standing and has that mean ε, and the sunlight is AM1.5G. The sphere is far smaller than the wavelength, and a value for a range is a mean over photon energy.", "The lowest plasmon is taken as the first energy at which ε₁ rises through zero with an ε₂ under 2, or under 5 if that zero is sharp. The strongest peak of energy loss can lie far higher. Over 8 eV ε₁ often grazes zero, so the plasmon can be many eV wide, and another zero could have counted. Its energy hasn't been tested against measurement."], "values": {"unscreened_plasma_energy_of_free_electrons_eV": 4.03, "least_unscreened_plasma_energy_over_polarisations_eV": 3.32, "polarisation_of_plasmon_and_onset": "along b", "lowest_plasmon_eV": 19.14, "interband_onset_eV": null, "reflectance_percent": {"450 nm": 50, "550 nm": 52, "633 nm": 53, "650 nm": 54}, "permittivity_at_633_nm": {"ε1": -2.0, "ε2": 16}, "interband_ε2": {"0.5 eV": 49, "0.75 eV": 36, "1 eV": 29, "1.25 eV": 21, "1.5 eV": 19, "2 eV": 16, "3 eV": 10, "5 eV": 4.6}, "plasmonic_quality_−ε1/ε2_at_633_nm": 0.12, "colour_CIELAB": {"L*": 77, "a*": 1, "b*": 2, "C*": 2}, "sunlight_absorbed_by_an_opaque_piece_percent": 43, "daylight_through_a_10_nm_film_percent": 29, "width_of_hyperbolic_range_eV": 0.0, "absorption_of_a_small_sphere_in_water_um2_per_um3": {"400 to 700 nm": 20, "700 to 1350 nm": 6.2}, "mean_interband_ε2_from_800_to_2500_nm": 29}, "structure": {"cell": {"a": 3.962, "b": 7.029, "c": 10.369}, "sites": [["Ba", "2a", 0, 0, 0], ["Pd", "2d", 0.5, 0, 0.5], ["Pd", "8l", 0, 0.1932, 0.3372], ["Si", "4j", 0.5, 0, 0.2708]], "relaxed_in": "r²SCAN", "starting_structure": "a calculated one from the Alexandria database"}, "ground_state": {"method": "r²SCAN", "program": "dft", "energy_above_hull_meV_per_atom": 4, "magnetic_order": "none"}, "notes_on_the_results": {"notes": ["The free electrons' plasma energy is 4.03 eV (3.5 along a, 5.0 along b and 3.3 along c). The plasmon is given for light polarised along b, where the crystal conducts best. That polarisation's ε₁ first rises through zero at 3.98 eV, but with an ε₂ of 6.7 that is too damped to count as a plasmon. The lowest zero that is sharp, or has little loss, is the plasmon at 19.14 eV.", "For light polarised along b, the ε₂ of the transitions between bands is already over 1 at 0.3 eV, the lowest energy that is looked at, so no onset is given. A clear window, in which it stays under 1 just above the plasmon, is looked for only where the plasmon lies under 5 eV.", "At 633 nm, by axis, ε is 0.32 + 16i along a, −2.5 + 16i along b and −3.7 + 17i along c. Depending on the polarisation, it reflects 49% along a, 53% along b and 56% along c, a contrast of 7 points.", "The absorption of a small sphere of it in water has no strong, clear peak between 0.5 and 5 eV, but rises to 77 μm² per μm³ by 5 eV. The sphere's plasmon needs ε₁ near −3.5 and a small ε₂.", "From 3.99 eV to 6.03 eV, ε₁ is negative for one polarisation and positive for another, and that is the widest of several such stretches. But to count as hyperbolic it has to be larger in size than ε₂ in both, and no such range is 0.05 eV wide. Within that stretch it comes nearest at 4.94 eV, where ε is −1.3 + 4.8i along a, −1.1 + 4.9i along b and 1.1 + 4.2i along c."]}, "run_times": {"this_property": ["r²SCAN single point with independent-particle optics (8 atoms, 540 k-points, 73 empty bands, k·p interpolation between the k-points): 57 min on 4 vCPUs (AMD EPYC)."]}}